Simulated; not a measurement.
{"formula": "Zr4Ni2Ga5", "space_group": "P2/m", "property": "relaxed structure and formation energy", "method": {"name": "r²SCAN", "program": "dft", "known_error": "On alloys and other crystals with few anions or none in our tests, it missed measured formation enthalpies by 0.05 eV per atom and volumes by 1.5% on average. Its competing phases and elements may have used any of our builds. Put on one zero, their energies agreed within 0.13 meV per atom in nine of ten, but about one magnetic run in fifty ended in another state."}, "notes": ["The hull is built from a list of measured and predicted phases of these elements, in the same method. Most of those were relaxed by a learned potential and then loosely by DFT, which in a few left the potential's cell as it was.", "In our tests the cohesive energies of 22 transition metals missed by 0.4 eV per atom on average, and a compound carries its elements' errors in proportion.", "The states at the Fermi level are averaged over about 0.1 eV.", "A label such as Zr1 counts that element's sites, in the structure's order.", "The formation energy is relative to ω-Zr (lower in r²SCAN than its usual form), ferromagnetic fcc Ni and α-Ga.", "Our list of phases has no other structure of this formula, so none was compared."], "structure": {"cell": {"a": 6.797, "b": 3.241, "c": 8.624, "beta": 94.31}, "sites": [["Zr", "2m", 0.256, 0, 0.557], ["Zr", "2m", 0.3277, 0, 0.1306], ["Ni", "2n", 0.4302, 0.5, 0.3636], ["Ga", "1b", 0, 0.5, 0], ["Ga", "2n", 0.0542, 0.5, 0.3086], ["Ga", "2n", 0.32, 0.5, 0.8422]], "relaxed_in": "r²SCAN", "before_relaxation": {"source": "a guess, made by putting other elements into a structure that a learned potential had relaxed, and scaling its cell", "space_group": "P2/m", "cell": {"a": 7.097, "b": 3.152, "c": 8.63, "beta": 94.23}, "sites": [["Zr", "2m", 0.2913, 0, 0.5628], ["Zr", "2m", 0.3135, 0, 0.1537], ["Ni", "2n", 0.4276, 0.5, 0.371], ["Ga", "1b", 0, 0.5, 0], ["Ga", "2n", 0.0412, 0.5, 0.3332], ["Ga", "2n", 0.3426, 0.5, 0.8571]]}}, "values": {"formation_energy_eV_per_atom": -0.562, "energy_above_hull_meV_per_atom": 127, "cohesive_energy_eV_per_atom": 4.77, "band_gap_eV": 0.0, "states_at_fermi_level_per_eV_per_atom": 0.48, "unenhanced_sommerfeld_coefficient_mJ_per_K2_per_mol_of_atoms": 1.14, "density_g_per_cm3": 7.28, "volume_Å3_per_atom": 17.22, "magnetic_order": "none", "dimensions_of_bonding": 3, "is_polar": false, "nearest_neighbours_Å": {"Ni–Ni": 2.47, "Ni–Ga": 2.55, "Zr–Ni": 2.63, "Ga–Ga": 2.65}, "neighbours": {"Zr1": "4 Ni (2 at 2.67 and 2 at 2.73 Å), 6 Ga (2 at 2.94, 2 at 2.95 and 2 at 2.96 Å) and 4 Zr (2 at 3.24, 1 at 3.53 and 1 at 3.54 Å)", "Zr2": "2 Ni at 2.63 Å, 8 Ga at 2.89 to 2.98 Å and 3 Zr (2 at 3.24 and 1 at 3.37 Å)", "Ni": "1 Ni at 2.47 Å, 2 Ga at 2.55 and 2.56 Å and 6 Zr (2 at 2.63, 2 at 2.67 and 2 at 2.73 Å)", "Ga1": "6 Ga (2 at 2.65, 2 at 2.66 and 2 at 3.24 Å) and 4 Zr at 2.91 Å", "Ga2": "1 Ni at 2.56 Å, 4 Ga (1 at 2.66, 1 at 2.77 and 2 at 3.24 Å) and 6 Zr (2 at 2.94, 2 at 2.96 and 2 at 2.98 Å)", "Ga3": "1 Ni at 2.55 Å, 4 Ga (1 at 2.65, 1 at 2.77 and 2 at 3.24 Å) and 6 Zr (2 at 2.89, 2 at 2.95 and 2 at 2.97 Å)"}, "lowest_mixture_of_other_formulas": [{"formula": "ZrNiGa", "space_group": "P-62m", "share_of_atoms": 0.545, "formation_energy_eV_per_atom": -0.691, "structure_is_from": "the Materials Project"}, {"formula": "Zr2Ga3", "space_group": "Fdd2", "share_of_atoms": 0.455, "formation_energy_eV_per_atom": -0.686, "structure_is_from": "the Materials Project"}], "energy_above_that_mixture_meV_per_atom": 127}, "notes_on_the_results": {"notes": ["DFT reaches this structure both by itself and after a learned potential has taken the relaxation's first steps. No distortion of lower symmetry was looked for, except any that an order of spins or orbitals brings, so the crystal may be unstable against one.", "No lower state came from starting with parallel or opposed spins."]}, "run_times": {"relaxation_and_ground_state": ["The learned potential PET-OMat, first guess at the structure, which DFT may not use (11 atoms): 11 s on 4 vCPUs (Intel Xeon).", "r²SCAN single point, 5 runs (11 atoms): from 13 s (168 k-points, light settings) to 19 s (200 k-points, light settings) on 4 vCPUs, summing to 82 s.", "r²SCAN single point, 9 runs: from 9 s (11 atoms, 168 k-points, spin-polarised, light settings) to 35 s (22 atoms, 100 k-points, spin-polarised, light settings) on 16 vCPUs, summing to 2.7 min.", "r²SCAN relaxation, 2 runs (11 atoms): 12 s (84 k-points, 7 steps) and 14 s (192 k-points, 6 steps) on 16 vCPUs (AMD EPYC).", "r²SCAN single point with band energies (11 atoms, 240 k-points, bands at 344 k-points): 15 s on 16 vCPUs (Intel Xeon).", "Together these used 60 vCPU-minutes."]}}